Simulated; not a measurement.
{"formula": "Mg2CoCr3S8", "space_group": "R-3m", "property": "altermagnetism and spin splitting", "method": {"name": "r²SCAN", "program": "dft", "known_error": "Its classing of a given order agreed with a second analysis for all 137 antiferromagnets in our tests, so it is as sure as the calculated order and structure."}, "notes": ["The remaining notes are on the crystal's structure and ground state.", "r²SCAN can choose the wrong magnetic order, or give one to a crystal that really has none."], "caution": "The crystal's structure or ground state is in some doubt; see the notes after the results.", "values": {"is_altermagnet": false, "largest_spin_moment_within_a_sphere_μB": 2.76}, "structure": {"cell": {"a": 7.137, "c": 17.413}, "sites": [["Mg", "6c", 0, 0, 0.3748], ["Co", "3a", 0, 0, 0], ["Cr", "9d", 0.5, 0, 0.5], ["S", "6c", 0, 0, 0.2374], ["S", "18h", 0.146, 0.854, 0.0841]], "relaxed_in": "r²SCAN", "starting_structure": "a calculated one from the Materials Project"}, "ground_state": {"method": "r²SCAN", "program": "dft", "energy_above_hull_meV_per_atom": 37, "magnetic_order": "antiferromagnetic"}, "notes_on_the_results": {"notes": ["In the calculated order, spins are parallel out to 3.57 Å, and opposed in all of the Cr–Cr pairs at 6.16 Å and in none at 6.18 Å. The real crystal's pattern can be another.", "It isn't an altermagnet, since a translation takes one spin's atoms to the other's, which makes the two spins' bands the same at every k-point. None of the orders that were searched is one.", "The remaining notes are on the crystal's structure and ground state.", "Without a U, the gap in r²SCAN of a compound with moments on an open d shell can be several times too narrow."]}}